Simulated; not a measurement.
{"step": "MoCl4* + SiI3* → MoCl3* + SiClI3*", "face": "Mo₃Si(110)", "about": "Part of a network of reactions for the thermal atomic layer deposition of Mo3Si on itself. The slab was cut from the crystal at rev-vdW-DF2's lattice (a = 4.891 Å), and is 6.7 Å thick, with its lowest 44% of atoms held and Si outermost. In rev-vdW-DF2 it had the lowest surface energy of 15 endings of 5 low-index faces that aren't polar, each in its smallest cell, at chemical potentials midway between those of the film's equilibria with its two neighbouring solids. In rev-vdW-DF2's tests of this slab with Cl, CO and an adatom, a finer k-mesh than the energies' moved an energy of adsorption by up to 0.008 eV (0.5%), a wider cell (where the site was the same) by 0.005 eV (0.3%), and more held layers by 0.05 eV (3.1%), where the percentages are of those energies' mean size.", "method": "Plane-wave PAW DFT in our DFT code. rev-vdW-DF2 made the structures and vibrations, from starts that learned potentials proposed, and r²SCAN+rVV10, optB88-vdW and RPBE are single points on those structures. optB88-vdW is close kin to rev-vdW-DF2, so their agreement shows little, and RPBE has no dispersion, so it binds large fragments too weakly. A star marks what is adsorbed. Each fragment is alone in its cell on a clean face, where a film that grows is crowded and rough. Energies are electronic, with no zero-point energy unless they say so. The slab is Mo48Si24, with its lowest 32 atoms held, in a cell of 1.35 nm² by 25 Å, with a dipole correction. Its k-mesh is 2×2 shifted for structures and 3×3 shifted for energies, which are extrapolated from a Gaussian smearing of 0.2 eV. Each energy had a search for lower electronic states. rev-vdW-DF2's also tested for a magnet, and the other methods have spin only where it found one. Wavenumbers are with the slab held still, so by the reduced mass the stretch of a bond to one of its atoms is too low, by up to about half where that atom is much the lighter. Reactants and products are each at their lowest found, and apart, from runs that aren't among those timed here. For a metal complex that any cycle doses, a whole silane, H2, O2, O3 and N2O, that is only among the forms in which it lands from the gas. Atoms count as bonded within 1.22 times the sum of their covalent radii plus 0.1 Å, and hollows of different stacking aren't told apart.", "search": "The learned potential PET-MAD began 18 scans and 40 guesses with the bonds half made, and refined the lowest, which it also tried at 24 other places. Another learned potential climbed from 32 copies of the lowest tops. DFT tried 2 of the lowest paths, and a lower one may exist. Moves between sites and conformers are taken to be faster than the step. One calculator jumped between all these structures, which is the likely cause of any warning on its trajectory's energy.", "known_errors": ["Against 15 barriers of small molecules on Ru, Rh, Ir and NiAl, derived from measurements (three are those of functionals that match molecular beams, one of them RPBE), the mean absolute error was 0.41 eV (46% of the mean size) in rev-vdW-DF2, 0.50 (55%) in r²SCAN+rVV10, 0.35 (39%) in optB88-vdW and 0.16 (18%) in RPBE. On average rev-vdW-DF2 put the 7 from the gas 0.56 eV (77%) too low, the 5 splittings on the surface 0.29 eV (31%) too low and the 3 recombinations 0.28 eV (22%) too high. In rev-vdW-DF2, 29 differences between them of over 0.2 eV (0.87 on average) were 58% off, and 86% had the right sign. So rev-vdW-DF2 missed our pass mark (0.2 eV and 25%, with differences under 50% off and 85% right in sign). RPBE met it. Trends between faces are barely tested. No measured case had a halogen, a precursor or a large ligand, or was on Mo or a silicide.", "In all 26 whole reactions that were checked against tabulated enthalpies (of metal halides, carbonyls and RuO₄), all four methods put the way from the gaseous precursor to the film too far uphill, by a mean 1.6 to 1.9 eV a molecule (47% to 57% of the mean size). Their spread doesn't show this error, and how it's shared among the steps is unknown.", "A random 162 steps were searched again on PET-MAD alone, about three times as hard and from another seed. In rev-vdW-DF2 its top was over 0.1 eV lower (about 14% of a typical barrier) in 24, and that much higher in 11. Only 10 of the lower ones were converged saddles that lead to the products, and those were at most 0.5 eV lower.", "As a test of the program alone, VASP made r²SCAN+rVV10 single points on the same structures for 1099 steps of smaller fragments without spin. Its barriers differed from our DFT code's by a mean 0.004 eV (0.6% of their mean size), and by at most 0.03."], "outcome": "The top is a saddle that was converged on DFT's forces, with a negative curvature along its mode. DFT relaxations from its two sides gave the structures before and after it. Those could stop at 0.05 eV/Å, so either may be a shelf and no true minimum.", "top_above_the_reactants_eV": {"r²SCAN+rVV10": 1.11, "optB88-vdW": 1.07, "RPBE": 1.17}, "reaction_energy_eV": {"rev-vdW-DF2": -0.23, "r²SCAN+rVV10": -0.26, "optB88-vdW": -0.17, "RPBE": -0.1, "range": "0.16 eV, 84% of their mean size (0.09 eV without RPBE)", "signs": "agree"}, "rates": {"about": "By transition-state theory, at kT/h over the highest in free energy of the top and the two sides, with no tunnelling, diffusion or count of equivalent paths. Where two fragments meet, a constant is per site, and is to be multiplied by both coverages. The adsorbate's atoms vibrate harmonically on a rigid slab, with imaginary modes and those under 50 cm⁻¹ raised to that, which understates the entropy of what is loosely bound.", "°C": [200, 300, 400], "forward": {"rev-vdW-DF2_zero_point_change_to_the_top_eV": -0.01, "rev-vdW-DF2_prefactor_over_the_top_at_300_°C_per_s": "7.5e+12", "log10_rate_constant_per_s": {"rev-vdW-DF2": [0.8, 2.9, 4.4], "r²SCAN+rVV10": [1.1, 3.2, 4.6], "optB88-vdW": [1.5, 3.5, 4.9], "RPBE": [0.4, 2.6, 4.1], "range": [1.1, 0.9, 0.8], "range_without_RPBE": [0.7, 0.6, 0.5]}}, "backward": {"rev-vdW-DF2_zero_point_change_to_the_top_eV": 0.0, "rev-vdW-DF2_prefactor_over_the_top_at_300_°C_per_s": "3.3e+12", "log10_rate_constant_per_s": {"rev-vdW-DF2": [-2.1, 0.5, 2.3], "r²SCAN+rVV10": [-2.1, 0.5, 2.3], "optB88-vdW": [-0.7, 1.6, 3.2], "RPBE": [-1.1, 1.3, 3.0], "range": [1.4, 1.1, 0.9], "range_without_RPBE": [1.4, 1.1, 0.9]}}}, "in_rev-vdW-DF2": {"apart": {"MoCl4*": "Mo to 3 Mo and 1 Si; Cl to 1 Si (×2); Cl to 1 Mo (×2)", "SiI3*": "Si to 1 Mo; I to 1 Mo (×2)", "MoCl3*": "Mo to 4 Mo and 2 Si; Cl to 1 Mo (×2); Cl to 1 Si", "SiClI3*": "Si to 1 Si; I to 1 Mo (×3)"}, "along_the_path": {"before": {"eV_against_the_top_on_the_structures_mesh": -0.13, "parting_Mo1–Cl2_Å": 2.53, "forming_Cl2–Si7_Å": 2.98, "bonded": "Mo to 2 Mo and 1 Si; Cl to 1 Mo (×3); I to 1 Mo (×2); Si to 1 Si"}, "top": {"eV_against_the_top_on_the_structures_mesh": 0.0, "parting_Mo1–Cl2_Å": 3.03, "forming_Cl2–Si7_Å": 2.52, "bonded": "Mo to 2 Mo and 1 Si; Cl to 1 Mo (×3); I to 1 Mo (×2); Si to 1 Si"}, "after": {"eV_against_the_top_on_the_structures_mesh": -0.65, "parting_Mo1–Cl2_Å": 3.84, "forming_Cl2–Si7_Å": 2.3, "bonded": "Mo to 2 Mo and 2 Si; Cl to 1 Mo (×3); I to 1 Mo (×2); Si to 1 Si"}}, "at_the_top": {"bonds_to_the_slab_Å": {"Mo1–Si(s)": [2.34], "Mo1–Mo(s)": [2.83, 2.95], "Cl2–Mo(s)": [2.51], "Cl4–Mo(s)": [2.68], "Cl5–Mo(s)": [2.55], "I6–Mo(s)": [2.87], "Si7–Si(s)": [2.44], "I8–Mo(s)": [2.94]}, "own_bonds_Å": {"Mo1–Cl3": 2.29, "Mo1–Cl4": 2.35, "Mo1–Cl5": 2.34, "Cl2–Si7": 2.52, "I6–Si7": 2.74, "Si7–I8": 2.62, "Si7–I9": 2.51}, "bader_charge_e": -1.32, "bader_charges_e": {"Mo1": 0.93, "Cl2": -0.59, "Cl3": -0.48, "Cl4": -0.54, "Cl5": -0.51, "I6": -0.33, "Si7": 0.9, "I8": -0.31, "I9": -0.38}, "work_function_eV": {"clean": 4.7, "with_it": 5.06}, "d_band_centre_of_the_bonded_atoms_when_clean_eV": -0.28, "largest_move_of_a_slab_atom_Å": 0.27, "wavenumbers_cm-1": "63i 20 38 39 51 53 65 68 77 84 85 87 94 99 107 126 130 158 180 187 209 235 278 312 335 365 372", "structure_Å": "Mo1 0.00 0.00 1.89; Cl2 2.16 -2.12 1.94; Cl3 -0.78 -1.69 3.23; Cl4 1.86 1.41 2.17; Cl5 -2.02 1.13 2.18; I6 6.21 -5.39 2.32; Si7 4.13 -3.62 2.44; I8 5.69 -1.52 2.44; I9 3.30 -4.11 4.75; Mo(s) -1.60 0.80 -0.31; Mo(s) 1.50 0.97 -0.45; Si(s) -0.06 -1.31 -0.05; Mo(s) 2.36 -2.07 -0.56; Mo(s) 6.36 -4.93 -0.51; Si(s) 3.97 -4.02 0.03; Mo(s) 5.55 -1.81 -0.49"}}, "run_times": ["a search for a fragment's poses with the learned potential PET-MAD (77 atoms): 916 s on 16 vCPUs (AMD EPYC).", "a search for a step's saddles with the learned potential PET-MAD (81 atoms): 1,698 s on 16 vCPUs (AMD EPYC).", "rev-vdW-DF2 search for a saddle and its ends in our DFT code, with the learned potential PET-MAD choosing the steps, 2 runs (81 atoms): 742 to 1,645 s each on 16 vCPUs (AMD EPYC).", "rev-vdW-DF2 relaxation of a slab in our DFT code (72 atoms): 31 s on 16 vCPUs (AMD EPYC).", "rev-vdW-DF2 single point on a slab in our DFT code, with a search for lower electronic states, 3 runs (72 to 81 atoms): 15 to 876 s each on 16 vCPUs (AMD EPYC).", "r²SCAN+rVV10 single point on a slab in our DFT code, with a search for lower electronic states, 2 runs (72 to 81 atoms): 108 to 374 s each on 16 vCPUs (AMD EPYC).", "optB88-vdW single point on a slab in our DFT code, with a search for lower electronic states, 2 runs (72 to 81 atoms): 43 to 79 s each on 16 vCPUs (AMD EPYC).", "RPBE single point on a slab in our DFT code, with a search for lower electronic states, 2 runs (72 to 81 atoms): 35 to 69 s each on 16 vCPUs (AMD EPYC, Intel Xeon).", "searches for saddles and their ends with a learned potential, and not DFT (81 atoms): 44 s on one shared H100.", "rev-vdW-DF2 force constants of an adsorbate by finite differences in our DFT code, 2 runs (81 atoms): 444 to 620 s each on 16 vCPUs (AMD EPYC)."]}